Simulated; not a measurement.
{"formula": "Y4ScAg3", "space_group": "Pmmm", "property": "magnetic ground state among collinear orders", "method": {"name": "r²SCAN", "program": "dft", "known_error": "On metals with no moment on V to Ni or in an f shell in our tests, it told rightly whether a magnet has a net moment or is an antiferromagnet in 4 of 7, gave moments to 7 of 18 that have no magnetic order, and made weak magnets' moments several times too large. Its competing phases and elements may have used any of our builds. Put on one zero, their energies agreed within 0.13 meV per atom in nine of ten, but about one magnetic run in fifty ended in another state."}, "notes": ["The moments are spins alone, and a site's is that within a sphere whose radius is about 0.4 of its atom's shortest bond.", "A label such as Y3 counts that element's sites, in the structure's order.", "The polarisation is averaged over about 0.1 eV."], "caution": "Some of these results are doubtful; see the notes after them.", "structure": {"cell": {"a": 3.687, "b": 5.167, "c": 10.473}, "sites": [["Y", "1a", 0, 0, 0], ["Y", "1c", 0, 0, 0.5], ["Y", "2r", 0, 0.5, 0.2629], ["Sc", "1f", 0.5, 0.5, 0], ["Ag", "1h", 0.5, 0.5, 0.5], ["Ag", "2s", 0.5, 0, 0.2381]], "relaxed_in": "r²SCAN", "starting_structure": "a calculated one from the Alexandria database"}, "values": {"magnetic_order": "ferromagnetic", "kind_of_order_is_decided_in_this_method": false, "net_moment_μB_per_formula_unit": 0.39, "magnetisation_T": 0.023, "site_moments_μB": {"Y3": 0.06, "Sc": 0.14}, "spin_polarisation_at_fermi_level_percent": 19, "list_of_orders": [{"order": "parallel spins", "energy_meV_per_magnetic_atom": -4.4}, {"order": "no moments", "energy_meV_per_magnetic_atom": 0}]}, "ground_state": {"method": "r²SCAN", "program": "dft", "energy_above_hull_meV_per_atom": 75}, "notes_on_the_results": {"notes": ["By their coarse meshes of k-points, the list's energies can be several meV off.", "The magnetic order is undecided, since the lowest states are too close to rank with confidence. One of them has no moments, and the values are for another. DFT often gives a metal weak moments that the real one lacks, so this one's may not be real.", "This is the lowest state found from nine collinear starts. The list's distances and energies, per Sc, are from rougher runs with fewer k-points, on the structure relaxed from parallel spins. With the two compared states relaxed and with the full k-points, the best other state lies 2.5 meV per Sc higher."]}}